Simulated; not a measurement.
{"formula": "C6H6BBrO2", "space_group": "P-1", "property": "Bader charges", "method": {"name": "r²SCAN+rVV10, with Bader's analysis of the density", "program": "our DFT code", "known_error": "In our tests on over 100 crystals, our DFT code's and VASP's mean charges of an element differed by 0.01 e in the median, and by about 0.3 e at most, in perchlorates, where our DFT code's match a calculation with all the electrons."}, "notes": ["Sites are numbered by element in the order of the structure's list, and are given only where an element's atoms differ by 0.05 e or more.", "A Bader charge is not an oxidation state: in a salt it's usually smaller, and in an alloy it also counts how the atoms share the space.", "Our own script averages the atoms' charges, and gives any maximum of the density on a bond between two like atoms of a non-metal or metalloid to those atoms.", "The remaining notes are on the crystal's structure and ground state.", "In a crystal of molecules, the gap in r²SCAN+rVV10 was typically 35 to 45% narrower than by G₀W₀ in our tests."], "structure": {"cell": {"a": 4.863, "b": 6.94, "c": 10.387, "alpha": 96.93, "beta": 90.74, "gamma": 96.29}, "sites": [["C", "2i", 0.0171, 0.3959, 0.3017], ["C", "2i", 0.0375, 0.7355, 0.1758], ["C", "2i", 0.1582, 0.4228, 0.864], ["C", "2i", 0.1628, 0.5888, 0.8016], ["C", "2i", 0.2159, 0.5572, 0.3362], ["C", "2i", 0.2283, 0.724, 0.2744], ["H", "2i", 0.041, 0.8658, 0.1275], ["H", "2i", 0.2355, 0.0835, 0.4957], ["H", "2i", 0.3021, 0.4166, 0.9433], ["H", "2i", 0.3648, 0.5496, 0.4137], ["H", "2i", 0.3947, 0.8499, 0.6083], ["H", "2i", 0.3876, 0.844, 0.3023], ["B", "2i", 0.0158, 0.2206, 0.3834], ["O", "2i", 0.2168, 0.896, 0.59], ["O", "2i", 0.2604, 0.1855, 0.4371], ["Br", "2i", 0.4172, 0.8084, 0.8725]], "relaxed_in": "r²SCAN+rVV10", "starting_structure": "a measured one from the Crystallography Open Database"}, "values": {"mean_charges_e": {"C": -0.14, "H": 0.26, "B": 2.31, "O": -1.45, "Br": -0.12}, "charges_of_unlike_sites_e": {"C1": -0.62, "C2": -0.03, "C3": 0.02, "C4": -0.13, "C5": -0.04, "C6": -0.02, "H1": 0.06, "H2": 0.64, "H3": 0.08, "H4": 0.06, "H5": 0.65, "H6": 0.06}, "mean_basin_volumes_Å3": {"C": 11.6, "H": 5.1, "B": 2.1, "O": 17.0, "Br": 35.7}}, "ground_state": {"method": "r²SCAN+rVV10", "program": "our DFT code", "energy_above_hull_meV_per_atom": 187, "magnetic_order": "none"}, "notes_on_the_results": {"notes": ["The remaining notes are on the crystal's structure and ground state.", "Its volume ends 7% smaller than in the measured structure from which it began. The calculation leaves out thermal and zero-point expansion."]}, "run_times": {"this_property": ["Our DFT code, r²SCAN+rVV10 single point with Bader charges (32 atoms, 120 k-points): 28 s on 16 vCPUs (Intel Xeon)."]}}